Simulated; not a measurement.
{"formula": "Sb2OSe2", "space_group": "C2/m", "property": "dielectric response", "method": {"name": "r²SCAN perturbation theory for the field, and r²SCAN+rVV10 finite displacements for the vibrations, at 0 K", "program": "dft", "known_error": "In our tests against measurements, in r²SCAN, electronic permittivities of main-group and closed-shell compounds were typically 4% too high (65 crystals), and static ones over 40 were from 6 to 130% too high, the largest worst (8, mostly measured at room temperature)."}, "notes": ["In our tests on crystals that have gaps under 1.5 eV and no Pb or Bi, the electronic permittivity was up to 40% off.", "The indices and the reflectance, at normal incidence, hold well below the gap and above the vibrations, and the polarisability is by Clausius and Mossotti's relation. A single permittivity is a mean over directions, and the single index and the reflectance follow from the mean electronic permittivity. The principal indices are listed lowest first, and the birefringence is their spread.", "Tensors have x along a and y in the plane of a and b, and a Born tensor is that of the atom at its site's listed position, with a row for each direction of the field. An element's sites are numbered in the structure's order.", "The listed frequencies are harmonic, at Γ and transverse, with each degenerate set given once. Stability away from Γ wasn't calculated.", "The values leave out spin–orbit coupling.", "The remaining notes are on the crystal's structure and ground state.", "Without spin–orbit coupling, a narrow gap in r²SCAN+rVV10 of a compound of Sb, Te, Hg or Tl can be too wide as well as too narrow."], "caution": "Some of these results are doubtful; see the notes after them.", "values": {"static_permittivity": 61.2, "electronic_permittivity": 10.0, "ionic_permittivity": 51.2, "refractive_index": 3.17, "principal_refractive_indices": [2.874, 3.038, 3.548], "birefringence": 0.674, "reflectance_below_the_gap": 0.27, "electronic_polarisability_Å3_per_formula_unit": 21.4, "static_permittivity_tensor": [[10.8, 0, -2.2], [0, 154, 0], [-2.2, 0, 18.7]], "electronic_permittivity_tensor": [[8.73, 0, -0.48], [0, 12.6, 0], [-0.48, 0, 8.76]], "born_charges_e": [{"site": "Sb1", "mean": 4.03, "tensor": [[2.24, 0, -0.14], [0, 6.75, 0], [0.45, 0, 3.08]]}, {"site": "Sb2", "mean": 4.42, "tensor": [[2.61, 0, -0.73], [0, 5.1, 0], [-0.74, 0, 5.57]]}, {"site": "O", "mean": -3.42, "tensor": [[-0.71, 0, 0.48], [0, -4.97, 0], [-0.33, 0, -4.58]]}, {"site": "Se1", "mean": -2.42, "tensor": [[-1.96, 0, 0.08], [0, -3.2, 0], [-0.45, 0, -2.08]]}, {"site": "Se2", "mean": -2.61, "tensor": [[-2.18, 0, 0.31], [0, -3.68, 0], [1.07, 0, -1.98]]}], "infrared_active_frequencies_cm-1": [39, 47, 71, 71, 124, 131, 154, 189, 221, 245, 271, 561], "permittivity_that_each_adds": [23.6, 0.12, 19.7, 0.84, 0.7, 0.06, 1.43, 0.4, 0.28, 3.13, 0.24, 0.62], "other_optical_frequencies_cm-1": [37, 50, 78, 94, 96, 105, 128, 130, 168, 201, 207, 214, 225, 579, 594], "highest_polar_longitudinal_frequency_cm-1": 620}, "structure": {"cell": {"a": 11.375, "b": 4.106, "c": 10.528, "beta": 103.53}, "sites": [["Sb", "4i", 0.1144, 0, 0.3786], ["Sb", "4i", 0.2009, 0, 0.8713], ["O", "4i", 0.2587, 0, 0.0677], ["Se", "4i", 0.3462, 0, 0.413], ["Se", "4i", 0.413, 0, 0.8119]], "relaxed_in": "r²SCAN+rVV10", "starting_structure": "a calculated one, made by putting other elements into a structure from the Materials Project or the Crystallography Open Database and relaxing it with the learned potential PET-OMat"}, "ground_state": {"method": "r²SCAN+rVV10", "program": "dft", "energy_above_hull_meV_per_atom": 6, "magnetic_order": "none"}, "notes_on_the_results": {"notes": ["Light that passes straight through the layers has indices of 2.993 and 3.548, which differ by 0.555. The least direct gap is only 1.17 eV in r²SCAN+rVV10, whose gaps are usually too narrow, so the electronic permittivity and the figures that grow with it may be too large. In our tests r²SCAN's ε∞ was 7% above measurement in GaAs, but 29% in Cu₂O, whose band edge has d states.", "For a field straight across the layers the static permittivity is 10.2. Of the 51.2 that the ions add to the mean permittivity, 23.6 comes from the vibration at 39 cm⁻¹ (kinetic energy 95% Sb) and 19.7 from that at 71 cm⁻¹ (60% Se and 40% Sb). The polar vibrations' mean frequency, weighted by what each adds and taken over inverse squares, is 51 cm⁻¹.", "The lowest optical vibration's kinetic energy is 96% Sb, and the highest one's 100% O.", "The structure's symmetry forbids piezoelectricity."]}, "run_times": {"this_property": ["r²SCAN+rVV10 finite-difference Γ-point phonons with their ground state, 2 runs (10 atoms): 1.7 min (96 k-points) and 6.9 min (384 k-points) on 16 vCPUs (Intel Xeon).", "r²SCAN DFPT permittivity and Born charges with their ground state (10 atoms, 96 k-points, further k-points of its own for the field's response): 49 s on 16 vCPUs (AMD EPYC).", "Together these used 2.5 vCPU-hours."]}}